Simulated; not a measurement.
{"series": "Knocking Ti, kicked with any ligands of its own, off bare TiN(100), along the normal, after a modification (8 in the cell, or 11.2 per nm²)", "what_changes": "the modifier, and with it the site", "about": "These values are gathered from the members' own records, and the series may have further members that aren't given here. A pair of members is compared in the methods that have both. The methods disagree on it if two put it in opposite orders, each by more than any stated margin, and it's otherwise too close to tell if one is within that margin. Signs are counted likewise. A percentage is null where the mean size is within the margin. Agreement between methods doesn't show that they're right.", "quantities": [{"quantity": "the least kick that takes it off, in eV", "methods_and_checks": ["Molecular dynamics in r²SCAN in VASP, on few k-points, with each threshold found to within 3%. Where surfaces are compared, each has one site, chosen for its few bonds to the host, and beside a foreign atom if any is. It needn't be the easiest site. A group's atoms all get the same velocity, and the threshold for a recoil of just one of them could be quite different. A sample was searched again in other functionals. Three thresholds in r²SCAN were checked against electron-beam damage. A threshold's largest part is the energy to free an atom, which was checked by 24 elements' cohesive energies, without zero-point or spin–orbit terms. In r²SCAN those are a mean of 0.36 eV (6%) off, and the differences between elements 0.51 eV (25%), of which 94% have the right sign. The three thresholds meet the marks that were set beforehand, and those differences miss theirs, of 20%. Neither check has a surface of this sort, so it's unchecked."], "members": [{"member": "N replaced by 2 O: Ti from atom 39, with 5 bonds to O", "r²SCAN": 11.3}, {"member": "N replaced by O: Ti from atom 49, with 5 bonds to O", "r²SCAN": 5.8}, {"member": "added Cl: TiCl from atom 40, with 5 bonds to Cl and N", "r²SCAN": 8.9}, {"member": "added F: TiF from atom 40, with 5 bonds to N", "r²SCAN": 9.63}, {"member": "added H: TiH from atom 54, with 5 bonds to H and N", "r²SCAN": 8.63}, {"member": "added O: Ti from atom 43, with 5 bonds to N and O", "r²SCAN": 22.5}]}, {"quantity": "the frozen removal energy, in eV", "methods_and_checks": ["In VASP, on few k-points. The energy to take the kicked atoms far away with every atom frozen, theirs and the slab's, as single points on the r²SCAN structure. The slab and the free atoms are each neutral, and each the lowest that a few starting spins led to. The other methods start from r²SCAN's electronic states, and only rVV10 has long-range dispersion. Nothing relaxes, so it's more than a desorption energy. It can't be measured."], "members": [{"member": "N replaced by 2 O: Ti from atom 39, with 5 bonds to O", "r²SCAN": 13.02, "r²SCAN+rVV10": 13.28, "PBEsol": 13.95, "RPBE": 11.98}, {"member": "N replaced by O: Ti from atom 49, with 5 bonds to O", "r²SCAN": 6.02, "r²SCAN+rVV10": 6.34, "PBEsol": 7.37, "RPBE": 5.48}, {"member": "added Cl: TiCl from atom 40, with 5 bonds to Cl and N", "r²SCAN": 8.3, "r²SCAN+rVV10": 8.64, "PBEsol": 9.21, "RPBE": 7.45}, {"member": "added F: TiF from atom 40, with 5 bonds to N", "r²SCAN": 8.33, "r²SCAN+rVV10": 8.72, "PBEsol": 9.16, "RPBE": 7.33}, {"member": "added H: TiH from atom 54, with 5 bonds to H and N", "r²SCAN": 7.94, "r²SCAN+rVV10": 8.28, "PBEsol": 9.25, "RPBE": 7.28}, {"member": "added O: Ti from atom 43, with 5 bonds to N and O", "r²SCAN": 18.56, "r²SCAN+rVV10": 18.81, "PBEsol": 19.29, "RPBE": 17.23}], "agreement": {"margin": 0.1, "all methods": {"on_each_member's_sign": {"agree": 6, "disagree": 0}, "on_each_pair's_order": {"agree": 12, "disagree": 0, "too_close_to_tell": 3}}, "r²SCAN+rVV10 against r²SCAN": {"on_each_member's_sign": {"agree": 6, "disagree": 0}, "on_each_pair's_order": {"agree": 14, "disagree": 0, "too_close_to_tell": 1}, "mean_difference": 0.317, "mean_absolute_difference_as_percent_of_the_mean_size": 3.1, "mean_absolute_difference_in_changes_between_members_as_percent_of_their_mean_size": 1.2}, "PBEsol against r²SCAN": {"on_each_member's_sign": {"agree": 6, "disagree": 0}, "on_each_pair's_order": {"agree": 12, "disagree": 0, "too_close_to_tell": 3}, "mean_difference": 1.01, "mean_absolute_difference_as_percent_of_the_mean_size": 9.7, "mean_absolute_difference_in_changes_between_members_as_percent_of_their_mean_size": 5.8}, "RPBE against r²SCAN": {"on_each_member's_sign": {"agree": 6, "disagree": 0}, "on_each_pair's_order": {"agree": 13, "disagree": 0, "too_close_to_tell": 2}, "mean_difference": -0.903, "mean_absolute_difference_as_percent_of_the_mean_size": 8.7, "mean_absolute_difference_in_changes_between_members_as_percent_of_their_mean_size": 6.7}}}]}